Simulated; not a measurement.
{"formula": "BaSiTeO6", "space_group": "P312", "property": "dielectric response", "method": {"name": "r²SCAN perturbation theory, at 0 K", "program": "dft", "known_error": "In our tests against measurements, in r²SCAN, electronic permittivities of main-group and closed-shell compounds were typically 4% too high (65 crystals), and static ones under 20 were 4% off (85, mostly measured at room temperature)."}, "notes": ["The indices and the reflectance, at normal incidence, hold well below the gap and above the vibrations, and the polarisability is by Clausius and Mossotti's relation. A single permittivity is a mean over directions, and the single index and the reflectance follow from the mean electronic permittivity. The principal indices are listed lowest first, and the birefringence is their spread.", "Tensors have x along a and y in the plane of a and b, and a Born tensor is that of the atom at its site's listed position, with a row for each direction of the field.", "The listed frequencies are harmonic, at Γ and transverse, with each degenerate set given once. Stability away from Γ wasn't calculated.", "The static permittivity is for a cell that keeps its shape, so it leaves out any part from a piezoelectric strain.", "The values leave out spin–orbit coupling.", "The remaining notes are on the crystal's structure and ground state.", "The gap in r²SCAN is typically 20 to 30% too narrow, by our tests."], "values": {"static_permittivity": 9.42, "electronic_permittivity": 3.17, "ionic_permittivity": 6.25, "refractive_index": 1.78, "principal_refractive_indices": [1.717, 1.812, 1.812], "birefringence": 0.095, "reflectance_below_the_gap": 0.079, "electronic_polarisability_Å3_per_formula_unit": 12.6, "static_permittivity_tensor": [[10.2, 0, 0], [0, 10.2, 0], [0, 0, 7.85]], "electronic_permittivity_tensor": [[3.29, 0, 0], [0, 3.29, 0], [0, 0, 2.95]], "born_charges_e": [{"site": "Ba", "mean": 2.84, "tensor": [[2.43, 0, 0], [0, 2.43, 0], [0, 0, 3.66]]}, {"site": "Si", "mean": 3.62, "tensor": [[4.27, 0, 0], [0, 4.27, 0], [0, 0, 2.32]]}, {"site": "Te", "mean": 4.57, "tensor": [[5.06, 0, 0], [0, 5.06, 0], [0, 0, 3.59]]}, {"site": "O", "mean": -1.84, "tensor": [[-2.11, -0.38, -0.13], [-0.26, -1.81, 0.37], [-0.26, 0.36, -1.6]]}], "infrared_active_frequencies_cm-1": [95, 136, 233, 246, 334, 344, 452, 505, 559, 621, 638, 716, 747], "permittivity_that_each_adds": [2.0, 1.23, 0.01, 0.07, 0.08, 0.81, 0.35, 0.02, 1.28, 0.07, 0.07, 0.24, 0.02], "other_optical_frequencies_cm-1": [334, 692, 743], "highest_polar_longitudinal_frequency_cm-1": 815}, "structure": {"cell": {"a": 4.98, "c": 5.849}, "sites": [["Ba", "1a", 0, 0, 0], ["Si", "1d", "1/3", "2/3", 0.5], ["Te", "1f", "2/3", "1/3", 0.5], ["O", "6l", 0.0185, 0.3964, 0.6794]], "relaxed_in": "r²SCAN", "starting_structure": "a calculated one, made by putting other elements into a structure from the Materials Project or the Crystallography Open Database and relaxing it with the learned potential PET-OMat"}, "ground_state": {"method": "r²SCAN", "program": "dft", "energy_above_hull_meV_per_atom": 18, "magnetic_order": "none"}, "notes_on_the_results": {"notes": ["Of the 6.25 that the ions add to the mean permittivity, 2.00 comes from the vibration at 95 cm⁻¹ (kinetic energy 64% Ba, 18% Te and 15% O), 1.28 from that at 559 cm⁻¹ (61% O and 38% Si) and 1.23 from that at 136 cm⁻¹ (60% Ba, 26% O and 11% Te). The polar vibrations' mean frequency, weighted by what each adds and taken over inverse squares, is 143 cm⁻¹.", "The lowest optical vibration's kinetic energy is 64% Ba, 18% Te and 15% O, and the highest one's 97% O."]}, "run_times": {"this_property": ["r²SCAN DFPT Γ-point phonons, permittivity and Born charges with their ground state (9 atoms, 81 k-points, further k-points of its own for the field's response): 16 s on 16 vCPUs (AMD EPYC)."]}}